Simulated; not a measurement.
{"formula": "BaSc2Si3O10", "space_group": "P2_1/m", "property": "point defect", "of": {"defect": "Si on Sc's site"}, "method": {"name": "r²SCAN supercell at one k-point, searched from several starting structures in PBEsol, corrected for its size, and set against HSE06's band edges", "program": "VASP 6.6.1, with our DFT code for the band edges and the permittivity, and pydefect 0.10.1 for the correction"}, "notes": ["Charges from +1 to −1 were calculated, in a supercell of 96 atoms whose images lie 9.6 Å apart. There, at one mean-value k-point, away from Γ, VASP relaxed eleven defect structures with PBEsol, and then, with r²SCAN, the best at each charge that the defect held. A relaxation stops, often at its first step in the second functional, once it is predicted to gain under 4 meV more in the first or 8 meV in the second, and that gain is counted. One that runs out of steps may have up to 50 meV left. The size correction (after Kumagai and Oba) uses a static permittivity of 9.6 to 10.5 by axis.", "The remaining notes are on the crystal's structure and ground state.", "The gap in r²SCAN is typically 20 to 30% too narrow, by our tests."], "caution": "Some of these results are doubtful; see the notes after them.", "structure": {"cell": {"a": 5.281, "b": 11.948, "c": 6.602, "beta": 107.19}, "sites": [["Ba", "2e", 0.2396, 0.25, 0.4758], ["Sc", "4f", 0.1518, 0.6018, 0.1777], ["Si", "2e", 0.427, 0.25, 0.0121], ["Si", "4f", 0.3028, 0.5537, 0.7104], ["O", "2e", 0.1238, 0.25, 0.8614], ["O", "2e", 0.6539, 0.25, 0.8928], ["O", "4f", 0.102, 0.5424, 0.8577], ["O", "4f", 0.1482, 0.6116, 0.4865], ["O", "4f", 0.4566, 0.0608, 0.6989], ["O", "4f", 0.4587, 0.1424, 0.1686]], "relaxed_in": "r²SCAN", "starting_structure": "a measured one from the Crystallography Open Database"}, "values": {"host_band_gap_eV": 6.84, "stable_charges": [1, -1], "further_charges_may_be_stable": true, "transition_levels": [{"charges": "+1/-1", "above_valence_band_eV": 4.72, "below_conduction_band_eV": 2.12}], "formation_energy_with_fermi_level_at_valence_band_top_eV": {"+1": -1.52, "0": 3.29, "-1": 7.93}, "formation_energy_with_fermi_level_in_mid_gap_eV": 1.9, "growth_for_these_energies": {"favours_the_defect": "most", "chemical_potentials_from_elements_at_0_K_eV": {"Si": 0.0, "Sc": -3.11}, "in_equilibrium_with": ["elemental Si", "solid SiO₂ from the Materials Project", "solid BaSi₂O₅ from the Materials Project"]}, "opposite_growth": {"chemical_potentials_from_elements_at_0_K_eV": {"Si": -7.19, "Sc": -7.99}, "in_equilibrium_with": ["O₂ gas at 1000 K and 1 bar", "solid BaSiO₃ from the Materials Project", "solid Sc₂O₃ from the Materials Project"], "adds_to_formation_energy_eV": 2.31}, "capture_of_a_carrier": {"charge_before": -1, "captures": "hole", "zero_phonon_line_eV": 4.64, "relaxation_energy_eV": 1.77, "mean_phonon_energy_meV": 65, "huang_rhys_factor": null, "classical_barrier_to_nonradiative_capture_eV": 1.16, "emission_peak_if_radiative_eV": 2.86, "emission_width_at_300_K_eV": 0.87}}, "ground_state": {"method": "r²SCAN", "program": "our DFT code", "energy_above_hull_meV_per_atom": 0, "magnetic_order": "none"}, "notes_on_the_results": {"notes": ["Aligned by the mean electrostatic potential, HSE06's valence-band top lies 0.78 eV below r²SCAN's, and its conduction-band bottom 0.59 eV above r²SCAN's, whose gap is 5.46 eV with the supercell's settings. Unless it is said below, a deep level stays put while those edges move, so its depth changes by that edge's shift.", "The level (+1/−1) takes more than one electron at once, but there the charge 0 lies 0.08 eV higher, so near that a negative U isn't shown.", "At a charge of +1, it has 6 O at 1.75 to 1.94 Å, where Sc had 6 O at 2.05 to 2.26 Å. At a charge of −1, it has 3 O at 1.80 to 2.02 Å, where Sc had 6 O at 2.05 to 2.26 Å (of which 3 O are now 2.75 to 2.97 Å away), and lies 0.4 Å off the site.", "At a charge of −1 the defect can capture a hole from the valence-band top, which frees 4.64 eV. The atoms then move, by 7.5 amu^½ Å in mass-weighted distance, and give 1.77 eV to phonons, so the emission peaks at 2.86 eV. Of that relaxation, 0.37 eV is the correction for the cell's size, mostly for the ions' polarisation beyond it. The motion and its forces are only those within the cell. By the forces that set off that motion, the phonons' mean energy is 65 meV, and so the Huang–Rhys factor is 27. That makes the band 0.80 eV wide at half its height in the cold, and 0.87 eV at 300 K. The two states' parabolas cross 1.2 eV up, which is the classical barrier to capture without light. Any error in HSE06's gap passes into these energies. This capture is at the level (0/−1), 4.64 eV above the valence-band top and 2.20 eV below the conduction-band bottom. That isn't among the levels above, since the state at a charge of 0 misses being stable by 0.08 eV where it comes nearest. In that state, with one unpaired electron and 57% of the atoms' spin on one Si, it has 4 O at 1.68 to 2.29 Å, where Sc had 6 O at 2.05 to 2.26 Å (of which 2 O are now 2.51 to 2.87 Å away), and lies 0.4 Å off the site. Stiff modes rule the phonons' mean energy, and far softer ones the atoms' motion, so that Huang–Rhys factor can't be trusted. The hole is taken from its band's edge, though by this method it first traps itself in this crystal, by 0.95 eV, which would lower the zero-phonon line by as much. In our tests in GaN, this method's emission peaks were 0.15 to 0.9 eV too low.", "O₂ is taken as no richer than at 1000 K and 1 bar, and all else is at 0 K. With the Fermi level less than 1.52 eV above the valence-band top its energy is below zero, so it would form until it had pushed the Fermi level back.", "Only the nearest neighbours are listed, so longer bonds may be left out. HSE06 often makes so wide a gap too narrow, by a few tenths of an eV or, in the widest, by over 2 eV, so levels may lie further from one edge or both than is given, and one just inside the true gap may be missed. The edges' error also passes into the formation energies of charged states, and of those with a shallow or localised carrier."], "on_the_method": {"known_error": "This sort of defect wasn't checked systematically, but donors' levels deeper than 0.1 eV were 0.4 eV from measured ones on average, and anion vacancies' 0.6 eV; formation energies were 0.5 eV off for Schottky and Frenkel pairs, nearly all in halides, and a like calculation of neutral oxygen vacancies was 0.8 eV off."}}, "run_times": {"this_property": ["Our DFT code, r²SCAN single point (32 atoms, 24 k-points): 22 s on 4 vCPUs (AMD EPYC).", "Our DFT code, HSE06 single point with band energies (32 atoms, 12 k-points, bands at 3 k-points): 1.8 min on 16 vCPUs (AMD EPYC).", "Our DFT code, r²SCAN single point with band energies (32 atoms, 48 k-points, bands at 4 k-points): 25 s on 16 vCPUs (AMD EPYC).", "Our DFT code, r²SCAN DFPT Γ-point phonons, permittivity and Born charges with their ground state (32 atoms, 24 k-points, further k-points of its own for the field's response): 81 s on 16 vCPUs (AMD EPYC).", "pydefect, finite-size charge corrections, 11 runs: 2 to 4 s each on 4 vCPUs (Intel Xeon), summing to 26 s.", "Its runs, timed or not, include those on the perfect crystal, and any on an element, but not those behind its hull of competing phases."]}}